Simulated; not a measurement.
{"formula": "CuBr", "space_group": "P6_3/mmc", "property": "effective masses", "method": {"name": "r²SCAN without spin–orbit coupling or phonons, as the bare bands' conductivity masses, averaged over each edge's carriers at 300 K", "program": "The DFT code and BoltzTraP2 26.3.1"}, "notes": ["A carrier's mass is the harmonic mean over directions.", "The distance to the next band is the least at one k-point, among the states within 0.1 eV of the edge.", "Spin–orbit coupling splits a degenerate valence top, and can make the holes' density-of-states mass lighter.", "The remaining notes are on the crystal's structure and ground state.", "Another structure of this formula, one from Alexandria in space group I4/m, lies 85 meV per atom below the crystal.", "r²SCAN binds monovalent Cu in halides too weakly against divalent Cu and the metal, by 0.3 to 0.5 eV for each Cu atom in our tests against measurement. So it makes the real CuCl, CuBr and CuI unstable, and halides with less Cu too stable.", "r²SCAN puts Cu's and Ag's filled d levels too high, so such a compound's gap is typically 1 to 2 eV too narrow, and can close."], "caution": "Some of these results are doubtful; see the notes after them.", "values": {"electron_mass_mₑ": 0.2, "electron_masses_by_direction_mₑ": {"in the ab plane": 0.15, "along c": 0.54}, "electron_density_of_states_mass_mₑ": 0.22, "effective_density_of_conduction_states_at_300_K_per_cm3": 2.6e+18, "conduction_bottom_at": "Γ", "distance_to_the_next_conduction_band_eV": 2.01, "hole_mass_mₑ": 1.2, "hole_masses_by_direction_mₑ": {"in the ab plane": 0.82, "along c": 19}, "hole_density_of_states_mass_mₑ": 4.3, "effective_density_of_valence_states_at_300_K_per_cm3": 2.2e+20, "valence_top_at": "Γ", "distance_to_the_next_valence_band_eV": 0.0}, "measured": ["Measured on CuBr (phase not stated): electron mass 0.21 m_e (weighted average over directions).", "Measured on CuBr (zinc blende, F-43m): electron mass 0.21 m_e.", "Measured on CuBr (F-43m): electron mass 0.28 m_e.", "Measured on CuBr (F-43m): electron mass 0.21 m_e (quoted handbook value).", "Measured on CuBr (cubic (Td), F-43m): electron mass 0.25 m_e (single crystal).", "Measured on CuBr (F-43m): hole mass 1.4 m_e.", "Measured on CuBr (F-43m): hole mass 1.4 m_e (from emission band temperature shift, exciton-electron collision emission).", "Measured on CuBr (F-43m): hole mass 1.4 m_e (weighted average)."], "structure": {"cell": {"a": 4.109, "c": 6.091}, "sites": [["Cu", "2b", 0, 0, 0.25], ["Br", "2c", "1/3", "2/3", 0.25]], "relaxed_in": "r²SCAN", "starting_structure": "a calculated one from the Materials Project"}, "ground_state": {"method": "r²SCAN", "program": "dft", "energy_above_hull_meV_per_atom": 91, "magnetic_order": "none"}, "notes_on_the_results": {"notes": ["Two bands meet at the valence top, to within 5 meV.", "The gap of these bands, 0.83 eV, is well under HSE06's with spin–orbit coupling, 2.04, so a light band's mass is probably too light.", "The remaining notes are on the crystal's structure and ground state.", "Another structure of this formula, a measured one (COD 9013929) in space group F-43m, lies 43 meV per atom below the crystal."], "on_the_method": {"known_error": "These bands' gap is far from HSE06's, which our tests don't cover, and a light band's mass can then be off by a factor of two or more."}}, "run_times": {"this_property": ["r²SCAN single point with band energies, 7 runs (4 atoms, 320 k-points): from 5 s (bands at 82 k-points) to 10 s (bands at 320 k-points) on 4 vCPUs (AMD EPYC), summing to 46 s.", "BoltzTraP2, band interpolation and Boltzmann transport (4 atoms, 5 bands, 279 irreducible k-points): 45 s on 4 vCPUs (AMD EPYC).", "Together these used 6.1 vCPU-minutes."]}}